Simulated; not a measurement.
{"pair": "Ca–Sn", "atomic_numbers": [20, 50], "series": ["Short-range repulsion between Ca and another atom", "Short-range repulsion between Sn and another atom"], "about": "The energy of two neutral atoms as they're pushed together, over that of the separate atoms in the same method. It sets how an ion scatters and slows in plasma etching, sputtering and implantation. Each value is that of the lowest electronic state found with the nuclei at rest. A real collision can be too fast to stay in that state, and can eject electrons, and in a solid the neighbours change the last few eV.", "method": "All-electron calculations in PySCF, spin-unrestricted, with scalar relativity (spin-free X2C), Gaussian nuclei, density fitting and no spin–orbit coupling. The basis is Dyall's uncontracted all-electron triple-zeta one, to which we added even-tempered diffuse functions, and d and f functions in its gaps. It has no counterpoise correction. Of the functionals, r²SCAN is the main one, and only ωB97M-V has a term for dispersion.", "search": "At each distance r²SCAN searched the spins and the numbers of filled σ, π, δ and φ orbitals, in the like double-zeta basis, with real orbitals and the symmetry C2v. It moved one electron at a time, tried the neighbouring distances' configurations and orbitals, and tried opposite spins on the two atoms. The other methods ranked up to twelve of its configurations within 2 eV of its lowest, in that basis. Its own lowest few and each of theirs were then run in the triple-zeta basis, where each method gives its lowest. They all start from r²SCAN's orbitals, so they can miss a state that it puts higher or lacks, as where Hartree–Fock would part the two spins further, or slide into another of the same symmetry. No solution's stability was tested, so one may be a saddle point, and too high. For each free atom, up to eight within 2 eV were run in every method. A d-block atom was also run from every high-spin filling of its s and d orbitals, and of their hybrids. Under about 100 eV, Hartree–Fock then made a like search of its own for the pair, and gives the lower of its two results. MP2 and CCSD(T) weren't run on that search's states.", "correlated_methods": "CCSD(T) is unrestricted MP2 in the triple-zeta basis, plus the difference between CCSD(T) and MP2 in the double-zeta one, without its highest empty orbitals. For the pair it's the lowest over the configurations that are lowest in r²SCAN, ωB97M-V or MP2. A run with an amplitude over 0.6 has broken down, and isn't counted, for the pair or for an atom. CCSD(T) also needs the same Hartree–Fock determinant in both bases. So under 100 eV it isn't given where a jump in the difference between their MP2 correlation energies suggests otherwise, as at about 0.2% of points. MP2 and CCSD(T) correlate the outer 32 of the 70 electrons, and are given only at distances where a gap still lies between those and the rest. In MP2 tests of four heavy pairs that freeze shallow shells, that raised the repulsion by up to 4% at 20 to 110 eV, and by up to 16% at a few eV.", "formulas": "ZBL, Kr–C and Molière aren't calculations of this pair. They're the general screened Coulomb formulas that simulators of sputtering and implantation use, with the last two on Firsov's screening length, as in SDTrimSP's manual (Mutzke et al., report IPP 2019-02).", "numerical_checks": "A sample of 89 pairs was searched again, about twice as widely. Atoms with open d shells are the hardest to search, and there is one such atom in 39 of those pairs, and two in 14. Of the sample's 1845 distances, the second search was over 0.05 eV lower at 5 (at worst by 0.08 eV, for Mg–La at 2.2 Å, or 4% of its energy of 2.11 eV), and the first at 4 (at worst by 0.12 eV, for Br–Zr at 2 Å, or 7.1% of its energy of -1.67 eV). At 24 test geometries of 12 pairs, a much finer grid, exact integrals on the same density, and dropping fewer nearly dependent functions each moved r²SCAN's repulsion by at most 0.004 eV, and at most 0.7%.", "lab_check": "This sort of pair hasn't been checked against measurements, which we have only for pairs of noble gases. Pairs of noble gases missed our check against 26 curves of 14 pairs, which were fitted to the scattering of fast beams between 1954 and 1974, and mostly come from one review (Leonas, Sov. Phys. Usp. 15, 266 (1973)). At the middles of those curves, from 0.4 to 78 eV, r²SCAN's closest approach is off by a mean 5.4% (the mark was 5%, the signed mean is +3.7% and the worst 13%), CCSD(T)'s by 5.4% and the ZBL formula's by 9.7%. In its changes between pairs, of a mean 0.61 Å, r²SCAN is off by 21% (the mark was a third), with the right sign in 219 of the 222 over 0.1 Å.", "free_atoms_in_r²SCAN": {"Ca": {"spin": 0, "highest_filled_level_eV": -3.83}, "Sn": {"spin": 2, "highest_filled_level_eV": -4.41}}, "energies_eV": [{"distance_Å": 0.25, "r²SCAN": 10318.4, "LDA": 10293.9, "PBE0": 10314.3, "ωB97M-V": 10320.4, "Hartree–Fock": 10336.2, "ZBL": 10342.5, "Kr–C": 10070.7, "Molière": 10103.1}, {"distance_Å": 0.3, "r²SCAN": 6791.7, "LDA": 6771.2, "PBE0": 6788.1, "ωB97M-V": 6792.9, "Hartree–Fock": 6806.6, "MP2": 6799.1, "CCSD(T)": 6800.4, "ZBL": 6697.0, "Kr–C": 6556.1, "Molière": 6819.0}, {"distance_Å": 0.35, "r²SCAN": 4578.9, "LDA": 4562.4, "PBE0": 4576.5, "ωB97M-V": 4580.5, "Hartree–Fock": 4591.2, "MP2": 4584.3, "CCSD(T)": 4585.7, "ZBL": 4527.0, "Kr–C": 4445.3, "Molière": 4816.0}, {"distance_Å": 0.4, "r²SCAN": 3215.0, "LDA": 3201.0, "PBE0": 3213.5, "ωB97M-V": 3217.0, "Hartree–Fock": 3227.2, "MP2": 3220.3, "CCSD(T)": 3221.6, "ZBL": 3164.8, "Kr–C": 3109.3, "Molière": 3511.3}, {"distance_Å": 0.45, "r²SCAN": 2333.3, "LDA": 2320.8, "PBE0": 2332.2, "ωB97M-V": 2335.4, "Hartree–Fock": 2345.4, "MP2": 2338.7, "CCSD(T)": 2339.9, "ZBL": 2273.0, "Kr–C": 2229.9, "Molière": 2619.4}, {"distance_Å": 0.5, "r²SCAN": 1744.0, "LDA": 1732.8, "PBE0": 1743.2, "ωB97M-V": 1746.2, "Hartree–Fock": 1756.0, "MP2": 1749.3, "CCSD(T)": 1750.5, "ZBL": 1669.0, "Kr–C": 1632.7, "Molière": 1987.3}, {"distance_Å": 0.6, "r²SCAN": 1013.9, "LDA": 1005.5, "PBE0": 1013.1, "ωB97M-V": 1015.6, "Hartree–Fock": 1022.5, "MP2": 1017.2, "CCSD(T)": 1018.1, "ZBL": 947.7, "Kr–C": 920.2, "Molière": 1185.5}, {"distance_Å": 0.7, "r²SCAN": 592.4, "LDA": 586.3, "PBE0": 592.0, "ωB97M-V": 594.1, "Hartree–Fock": 599.4, "MP2": 594.7, "CCSD(T)": 595.6, "ZBL": 567.0, "Kr–C": 546.4, "Molière": 730.7}, {"distance_Å": 0.8, "r²SCAN": 365.3, "LDA": 360.6, "PBE0": 365.3, "ωB97M-V": 366.9, "Hartree–Fock": 371.6, "MP2": 367.1, "CCSD(T)": 368.0, "ZBL": 352.7, "Kr–C": 337.3, "Molière": 460.5}, {"distance_Å": 0.9, "r²SCAN": 237.6, "LDA": 233.9, "PBE0": 237.8, "ωB97M-V": 239.2, "Hartree–Fock": 243.7, "MP2": 239.2, "CCSD(T)": 240.0, "ZBL": 226.1, "Kr–C": 214.4, "Molière": 295.1}, {"distance_Å": 1.0, "r²SCAN": 160.2, "LDA": 157.2, "PBE0": 160.5, "ωB97M-V": 161.6, "Hartree–Fock": 165.9, "MP2": 161.5, "CCSD(T)": 162.3, "ZBL": 148.5, "Kr–C": 139.4, "Molière": 191.4}, {"distance_Å": 1.1, "r²SCAN": 110.0, "LDA": 107.4, "PBE0": 110.4, "ωB97M-V": 111.4, "Hartree–Fock": 115.5, "MP2": 111.1, "CCSD(T)": 112.1, "ZBL": 99.64, "Kr–C": 92.14, "Molière": 125.5}, {"distance_Å": 1.2, "r²SCAN": 75.65, "LDA": 73.1, "PBE0": 76.0, "ωB97M-V": 76.7, "Hartree–Fock": 81.22, "MP2": 76.38, "CCSD(T)": 77.4, "ZBL": 68.11, "Kr–C": 61.72, "Molière": 82.94}, {"distance_Å": 1.3, "r²SCAN": 51.67, "LDA": 49.49, "PBE0": 52.09, "ωB97M-V": 52.67, "Hartree–Fock": 56.9, "MP2": 52.45, "CCSD(T)": 53.37, "ZBL": 47.35, "Kr–C": 41.78, "Molière": 55.2}, {"distance_Å": 1.4, "r²SCAN": 35.22, "LDA": 33.37, "PBE0": 35.69, "ωB97M-V": 36.16, "Hartree–Fock": 40.03, "MP2": 36.05, "CCSD(T)": 36.83, "ZBL": 33.42, "Kr–C": 28.51, "Molière": 36.96}, {"distance_Å": 1.5, "r²SCAN": 24.02, "LDA": 22.45, "PBE0": 24.52, "ωB97M-V": 24.92, "Hartree–Fock": 28.43, "MP2": 24.89, "CCSD(T)": 25.55, "ZBL": 23.93, "Kr–C": 19.59, "Molière": 24.87}, {"distance_Å": 1.6, "r²SCAN": 16.41, "LDA": 15.07, "PBE0": 16.93, "ωB97M-V": 17.27, "Hartree–Fock": 20.49, "MP2": 17.32, "CCSD(T)": 17.87, "ZBL": 17.36, "Kr–C": 13.53, "Molière": 16.81}, {"distance_Å": 1.8, "r²SCAN": 7.678, "LDA": 6.658, "PBE0": 8.198, "ωB97M-V": 8.478, "Hartree–Fock": 10.96, "MP2": 8.633, "CCSD(T)": 8.995, "ZBL": 9.454, "Kr–C": 6.544, "Molière": 7.77}, {"distance_Å": 2.0, "r²SCAN": 3.509, "LDA": 2.76, "PBE0": 3.997, "ωB97M-V": 4.309, "Hartree–Fock": 6.028, "MP2": 4.501, "CCSD(T)": 4.756, "ZBL": 5.355, "Kr–C": 3.209, "Molière": 3.636}, {"distance_Å": 2.2, "r²SCAN": 1.077, "LDA": 0.579, "PBE0": 1.555, "ωB97M-V": 1.994, "Hartree–Fock": 2.775, "MP2": 2.012, "CCSD(T)": 2.129, "ZBL": 3.131, "Kr–C": 1.59, "Molière": 1.718}, {"distance_Å": 2.4, "r²SCAN": -0.428, "LDA": -0.826, "PBE0": -0.089, "ωB97M-V": 0.329, "Hartree–Fock": 0.785, "MP2": 0.297, "CCSD(T)": 0.393, "ZBL": 1.876, "Kr–C": 0.795, "Molière": 0.819}, {"distance_Å": 2.6, "r²SCAN": -1.29, "LDA": -1.574, "PBE0": -0.959, "ωB97M-V": -0.541, "Hartree–Fock": -0.311, "MP2": -0.588, "CCSD(T)": -0.518, "ZBL": 1.146, "Kr–C": 0.4, "Molière": 0.393}], "closest_approach": {"about": "The turning point of a head-on collision with that energy in the centre-of-mass frame, by interpolating each method's energies.", "values": [{"energy_eV": 1, "distance_Å": {"r²SCAN": 2.208, "LDA": 2.154, "PBE0": 2.257, "ωB97M-V": 2.307, "Hartree–Fock": 2.373, "MP2": 2.304, "CCSD(T)": 2.317, "ZBL": 2.657, "Kr–C": 2.334, "Molière": 2.346}, "formulas'_errors_in_%_of_r²SCAN's_distance": {"ZBL": 20.3, "Kr–C": 5.7, "Molière": 6.2}, "of_the_methods_but_Hartree–Fock": {"spread_in_%_of_r²SCAN's_distance": 7.4, "against_ZBL": "all stop the atoms closer together"}}, {"energy_eV": 3, "distance_Å": {"r²SCAN": 2.034, "LDA": 1.984, "PBE0": 2.071, "ωB97M-V": 2.103, "Hartree–Fock": 2.183, "MP2": 2.111, "CCSD(T)": 2.124, "ZBL": 2.216, "Kr–C": 2.019, "Molière": 2.051}, "formulas'_errors_in_%_of_r²SCAN's_distance": {"ZBL": 9.0, "Kr–C": -0.7, "Molière": 0.8}, "of_the_methods_but_Hartree–Fock": {"spread_in_%_of_r²SCAN's_distance": 6.9, "against_ZBL": "all stop the atoms closer together"}}, {"energy_eV": 10, "distance_Å": {"r²SCAN": 1.73, "LDA": 1.701, "PBE0": 1.744, "ωB97M-V": 1.752, "Hartree–Fock": 1.831, "MP2": 1.756, "CCSD(T)": 1.768, "ZBL": 1.781, "Kr–C": 1.683, "Molière": 1.734}, "formulas'_errors_in_%_of_r²SCAN's_distance": {"ZBL": 2.9, "Kr–C": -2.8, "Molière": 0.2}, "of_the_methods_but_Hartree–Fock": {"spread_in_%_of_r²SCAN's_distance": 3.9, "against_ZBL": "all stop the atoms closer together"}}, {"energy_eV": 30, "distance_Å": {"r²SCAN": 1.442, "LDA": 1.427, "PBE0": 1.446, "ωB97M-V": 1.45, "Hartree–Fock": 1.484, "MP2": 1.449, "CCSD(T)": 1.456, "ZBL": 1.432, "Kr–C": 1.387, "Molière": 1.453}, "formulas'_errors_in_%_of_r²SCAN's_distance": {"ZBL": -0.7, "Kr–C": -3.8, "Molière": 0.7}, "of_the_methods_but_Hartree–Fock": {"spread_in_%_of_r²SCAN's_distance": 2.0, "against_ZBL": "they disagree on the sign"}}, {"energy_eV": 100, "distance_Å": {"r²SCAN": 1.126, "LDA": 1.119, "PBE0": 1.126, "ωB97M-V": 1.129, "Hartree–Fock": 1.141, "MP2": 1.128, "CCSD(T)": 1.131, "ZBL": 1.099, "Kr–C": 1.08, "Molière": 1.155}, "formulas'_errors_in_%_of_r²SCAN's_distance": {"ZBL": -2.4, "Kr–C": -4.1, "Molière": 2.6}, "of_the_methods_but_Hartree–Fock": {"spread_in_%_of_r²SCAN's_distance": 1.1, "against_ZBL": "all stop the atoms farther apart"}}, {"energy_eV": 300, "distance_Å": {"r²SCAN": 0.845, "LDA": 0.841, "PBE0": 0.845, "ωB97M-V": 0.846, "Hartree–Fock": 0.849, "MP2": 0.846, "CCSD(T)": 0.847, "ZBL": 0.836, "Kr–C": 0.825, "Molière": 0.896}, "formulas'_errors_in_%_of_r²SCAN's_distance": {"ZBL": -1.0, "Kr–C": -2.3, "Molière": 6.1}, "of_the_methods_but_Hartree–Fock": {"spread_in_%_of_r²SCAN's_distance": 0.6, "against_ZBL": "all stop the atoms farther apart"}}, {"energy_eV": 1000, "distance_Å": {"r²SCAN": 0.603, "LDA": 0.601, "PBE0": 0.602, "ωB97M-V": 0.603, "Hartree–Fock": 0.604, "MP2": 0.603, "CCSD(T)": 0.603, "ZBL": 0.59, "Kr–C": 0.585, "Molière": 0.635}, "formulas'_errors_in_%_of_r²SCAN's_distance": {"ZBL": -2.1, "Kr–C": -2.9, "Molière": 5.3}, "of_the_methods_but_Hartree–Fock": {"spread_in_%_of_r²SCAN's_distance": 0.4, "against_ZBL": "all stop the atoms farther apart"}}, {"energy_eV": 3000, "distance_Å": {"r²SCAN": 0.4104, "LDA": 0.4097, "PBE0": 0.4103, "ωB97M-V": 0.4105, "Hartree–Fock": 0.411, "MP2": 0.4107, "CCSD(T)": 0.4107, "ZBL": 0.4078, "Kr–C": 0.4052, "Molière": 0.4264}, "formulas'_errors_in_%_of_r²SCAN's_distance": {"ZBL": -0.6, "Kr–C": -1.3, "Molière": 3.9}, "of_the_methods_but_Hartree–Fock": {"spread_in_%_of_r²SCAN's_distance": 0.3, "against_ZBL": "all stop the atoms farther apart"}}]}, "momentum_transfer_cross_section": {"about": "The classical scattering integral of 1 − cos θ over the impact area, at that energy in the centre-of-mass frame, by our own quadrature. A calculated curve counts only where it's positive, so the pair's attraction is left out. The nuclear stopping is the energy that the moving atom loses to one at rest, integrated over the impact area, and so is that area times half its loss in a head-on collision. It's for the elements' mean masses, and leaves out electronic stopping.", "values": [{"energy_eV": 100, "area_Å²": {"r²SCAN": 4.69, "LDA": 4.62, "PBE0": 4.7, "ωB97M-V": 4.71, "Hartree–Fock": 4.86, "MP2": 4.7, "CCSD(T)": 4.73, "ZBL": 4.46, "Kr–C": 4.28, "Molière": 4.82}, "formulas'_errors_in_%_of_r²SCAN's_area": {"ZBL": -4.9, "Kr–C": -8.7, "Molière": 2.9}, "nuclear_stopping": {"Ca on Sn": {"energy_in_the_laboratory_eV": 134, "eV_Å²": {"r²SCAN": 237.0, "ZBL": 225.0}}, "Sn on Ca": {"energy_in_the_laboratory_eV": 396, "eV_Å²": {"r²SCAN": 701.0, "ZBL": 666.0}}}}, {"energy_eV": 300, "area_Å²": {"r²SCAN": 2.76, "LDA": 2.73, "PBE0": 2.76, "ωB97M-V": 2.76, "Hartree–Fock": 2.8, "MP2": 2.76, "CCSD(T)": 2.77, "ZBL": 2.65, "Kr–C": 2.58, "Molière": 3.01}, "formulas'_errors_in_%_of_r²SCAN's_area": {"ZBL": -3.9, "Kr–C": -6.3, "Molière": 9.4}, "nuclear_stopping": {"Ca on Sn": {"energy_in_the_laboratory_eV": 401, "eV_Å²": {"r²SCAN": 417.0, "ZBL": 401.0}}, "Sn on Ca": {"energy_in_the_laboratory_eV": 1189, "eV_Å²": {"r²SCAN": 1240.0, "ZBL": 1190.0}}}}, {"energy_eV": 1000, "area_Å²": {"r²SCAN": 1.42, "LDA": 1.41, "PBE0": 1.42, "ωB97M-V": 1.42, "Hartree–Fock": 1.43, "MP2": 1.42, "CCSD(T)": 1.42, "ZBL": 1.38, "Kr–C": 1.35, "Molière": 1.6}, "formulas'_errors_in_%_of_r²SCAN's_area": {"ZBL": -3.0, "Kr–C": -4.8, "Molière": 12.9}, "nuclear_stopping": {"Ca on Sn": {"energy_in_the_laboratory_eV": 1338, "eV_Å²": {"r²SCAN": 716.0, "ZBL": 695.0}}, "Sn on Ca": {"energy_in_the_laboratory_eV": 3962, "eV_Å²": {"r²SCAN": 2120.0, "ZBL": 2060.0}}}}, {"energy_eV": 3000, "area_Å²": {"r²SCAN": 0.708, "LDA": 0.705, "PBE0": 0.707, "ωB97M-V": 0.708, "Hartree–Fock": 0.71, "MP2": 0.709, "CCSD(T)": 0.709, "ZBL": 0.689, "Kr–C": 0.679, "Molière": 0.78}, "formulas'_errors_in_%_of_r²SCAN's_area": {"ZBL": -2.7, "Kr–C": -4.0, "Molière": 10.2}, "nuclear_stopping": {"Ca on Sn": {"energy_in_the_laboratory_eV": 4013, "eV_Å²": {"r²SCAN": 1070.0, "ZBL": 1040.0}}, "Sn on Ca": {"energy_in_the_laboratory_eV": 11886, "eV_Å²": {"r²SCAN": 3170.0, "ZBL": 3090.0}}}}]}, "electronic_states": {"about": "In r²SCAN. The screening is the energy as a share of the bare nuclei's repulsion. The spin is the excess of electrons with one spin over those with the other, or 2S. Where S² is well over S(S + 1), the determinant mixes several spin states, and its spin needn't be the true ground state's. Other methods' spins are given where their lowest configuration's differs. A dipole is positive if the second atom's end is. The next configuration's energy is over the lowest's, and is given only where one that was run lies within 1 eV. It has to differ in its numbers of σ, π, δ or φ electrons, or of doubly filled orbitals.", "values": [{"distance_Å": 0.25, "screening": 0.179, "electrons": "28 σ, 28 π, 12 δ, 2 φ", "spin": 0, "S²": 1.0, "highest_filled_level_eV": -1.25, "dipole_D": 1.98, "starts_tried": 17}, {"distance_Å": 0.3, "screening": 0.141, "electrons": "30 σ, 28 π, 12 δ", "spin": 0, "S²": 0.0, "highest_filled_level_eV": -3.29, "dipole_D": 3.58, "starts_tried": 11}, {"distance_Å": 0.35, "screening": 0.111, "electrons": "29 σ, 29 π, 12 δ", "spin": 2, "S²": 2.0, "highest_filled_level_eV": -3.11, "dipole_D": 2.07, "next_configuration_eV": 0.58, "starts_tried": 14}, {"distance_Å": 0.4, "screening": 0.0893, "electrons": "28 σ, 30 π, 12 δ", "spin": 2, "S²": 2.01, "highest_filled_level_eV": -3.3, "dipole_D": -3.09, "next_configuration_eV": 0.36, "starts_tried": 11}, {"distance_Å": 0.45, "screening": 0.0729, "electrons": "28 σ, 30 π, 12 δ", "spin": 2, "S²": 2.01, "highest_filled_level_eV": -3.35, "dipole_D": -3.41, "next_configuration_eV": 0.96, "starts_tried": 15}, {"distance_Å": 0.5, "screening": 0.0606, "electrons": "28 σ, 30 π, 12 δ", "spin": 2, "S²": 2.01, "highest_filled_level_eV": -3.24, "dipole_D": -3.45, "starts_tried": 21}, {"distance_Å": 0.6, "screening": 0.0422, "electrons": "30 σ, 30 π, 10 δ", "spin": 4, "S²": 6.01, "highest_filled_level_eV": -3.82, "dipole_D": -3.76, "spin_in_other_methods": {"LDA": 2}, "next_configuration_eV": 0.29, "starts_tried": 20}, {"distance_Å": 0.7, "screening": 0.0288, "electrons": "30 σ, 30 π, 10 δ", "spin": 4, "S²": 6.01, "highest_filled_level_eV": -3.77, "dipole_D": -2.35, "starts_tried": 23}, {"distance_Å": 0.8, "screening": 0.0203, "electrons": "30 σ, 30 π, 10 δ", "spin": 4, "S²": 6.01, "highest_filled_level_eV": -3.11, "dipole_D": -1.79, "starts_tried": 22}, {"distance_Å": 0.9, "screening": 0.0149, "electrons": "30 σ, 30 π, 10 δ", "spin": 4, "S²": 6.02, "highest_filled_level_eV": -2.59, "dipole_D": -2.0, "spin_in_other_methods": {"ωB97M-V": 2, "CCSD(T)": 2}, "next_configuration_eV": 0.17, "starts_tried": 21}, {"distance_Å": 1.0, "screening": 0.0111, "electrons": "30 σ, 31 π, 9 δ", "spin": 2, "S²": 2.01, "highest_filled_level_eV": -3.56, "dipole_D": -4.85, "next_configuration_eV": 0.36, "starts_tried": 17}, {"distance_Å": 1.1, "screening": 0.0084, "electrons": "30 σ, 31 π, 9 δ", "spin": 2, "S²": 2.01, "highest_filled_level_eV": -3.53, "dipole_D": -5.52, "spin_in_other_methods": {"MP2": 0, "CCSD(T)": 0}, "next_configuration_eV": 0.36, "starts_tried": 17}, {"distance_Å": 1.2, "screening": 0.0063, "electrons": "30 σ, 32 π, 8 δ", "spin": 0, "S²": 0.0, "highest_filled_level_eV": -3.87, "dipole_D": -7.44, "next_configuration_eV": 0.35, "starts_tried": 15}, {"distance_Å": 1.3, "screening": 0.00466, "electrons": "30 σ, 32 π, 8 δ", "spin": 0, "S²": 0.0, "highest_filled_level_eV": -3.73, "dipole_D": -7.5, "next_configuration_eV": 0.8, "starts_tried": 15}, {"distance_Å": 1.4, "screening": 0.00342, "electrons": "30 σ, 32 π, 8 δ", "spin": 0, "S²": 0.0, "highest_filled_level_eV": -3.62, "dipole_D": -7.48, "next_configuration_eV": 0.92, "starts_tried": 15}, {"distance_Å": 1.5, "screening": 0.0025, "electrons": "30 σ, 32 π, 8 δ", "spin": 0, "S²": 0.0, "highest_filled_level_eV": -3.53, "dipole_D": -7.46, "next_configuration_eV": 0.87, "starts_tried": 15}, {"distance_Å": 1.6, "screening": 0.00182, "electrons": "30 σ, 32 π, 8 δ", "spin": 0, "S²": 0.0, "highest_filled_level_eV": -3.45, "dipole_D": -7.48, "next_configuration_eV": 0.78, "starts_tried": 14}, {"distance_Å": 1.8, "screening": 0.00096, "electrons": "30 σ, 32 π, 8 δ", "spin": 0, "S²": 0.0, "highest_filled_level_eV": -3.28, "dipole_D": -7.63, "next_configuration_eV": 0.45, "starts_tried": 16}, {"distance_Å": 2.0, "screening": 0.000487, "electrons": "31 σ, 31 π, 8 δ", "spin": 2, "S²": 2.01, "highest_filled_level_eV": -3.74, "dipole_D": -3.69, "spin_in_other_methods": {"LDA": 0, "ωB97M-V": 0, "CCSD(T)": 0}, "next_configuration_eV": 0.06, "starts_tried": 21}, {"distance_Å": 2.2, "screening": 0.000165, "electrons": "31 σ, 31 π, 8 δ", "spin": 2, "S²": 2.01, "highest_filled_level_eV": -3.33, "dipole_D": -5.24, "next_configuration_eV": 0.18, "starts_tried": 18}, {"distance_Å": 2.4, "screening": -7.13e-05, "electrons": "32 σ, 30 π, 8 δ", "spin": 2, "S²": 2.41, "highest_filled_level_eV": -3.75, "dipole_D": -2.91, "next_configuration_eV": 0.31, "starts_tried": 19}, {"distance_Å": 2.6, "screening": -0.000233, "electrons": "32 σ, 30 π, 8 δ", "spin": 2, "S²": 2.43, "highest_filled_level_eV": -3.89, "dipole_D": -3.45, "next_configuration_eV": 0.44, "starts_tried": 18}]}, "convergence_with_the_basis": [{"distance_Å": 0.4, "r²SCAN_eV": {"double_zeta": 3249.5, "triple_zeta": 3215.0, "quadruple_zeta": 3209.2}, "triple_over_quadruple_in_%": 0.2}, {"distance_Å": 0.9, "r²SCAN_eV": {"double_zeta": 244.9, "triple_zeta": 237.6, "quadruple_zeta": 237.0}, "triple_over_quadruple_in_%": 0.3}, {"distance_Å": 1.4, "r²SCAN_eV": {"double_zeta": 36.05, "triple_zeta": 35.22, "quadruple_zeta": 35.06}, "triple_over_quadruple_in_%": 0.4}, {"distance_Å": 2.0, "r²SCAN_eV": {"double_zeta": 3.716, "triple_zeta": 3.509, "quadruple_zeta": 3.47}, "triple_over_quadruple_in_%": 1.1}], "against_VASP": {"about": "How close VASP's PAW files can come. These are other runs than those above: r²SCAN without spin and with Fermi smearing of 0.3 eV, for the pair and its atoms, so that both codes treat spin and occupations alike. The values are free energies. VASP had its PBE-made files, a cubic box of 11 Å and the stated cutoff. Its error is against PySCF with all electrons, and includes those of its frozen cores, its overlapping spheres, its cutoff and its box, and that of PySCF's basis. The box's reached 3.5% in tests with Cs, at 3 eV. VASP's error is given as a percentage only where the all-electron repulsion is over 3 eV. A null is a run that didn't converge or finish, as VASP's may not where its spheres overlap far.", "values": [{"distance_Å": 0.9, "all_electrons_eV": 237.6, "VASP_eV": {"Ca_pv and Sn at 400 eV": 60.57, "Ca_sv and Sn_d at 400 eV": 167.3, "Ca_sv_GW and Sn_sv_GW at 900 eV": 284.7}, "error_in_%": {"Ca_pv and Sn at 400 eV": -74.5, "Ca_sv and Sn_d at 400 eV": -29.6, "Ca_sv_GW and Sn_sv_GW at 900 eV": 19.8}}, {"distance_Å": 1.0, "all_electrons_eV": 160.1, "VASP_eV": {"Ca_pv and Sn at 400 eV": 38.74, "Ca_sv and Sn_d at 400 eV": 106.0, "Ca_sv_GW and Sn_sv_GW at 900 eV": 183.7}, "error_in_%": {"Ca_pv and Sn at 400 eV": -75.8, "Ca_sv and Sn_d at 400 eV": -33.8, "Ca_sv_GW and Sn_sv_GW at 900 eV": 14.8}}, {"distance_Å": 1.1, "all_electrons_eV": 109.8, "VASP_eV": {"Ca_pv and Sn at 400 eV": 25.35, "Ca_sv and Sn_d at 400 eV": 74.99, "Ca_sv_GW and Sn_sv_GW at 900 eV": 118.7}, "error_in_%": {"Ca_pv and Sn at 400 eV": -76.9, "Ca_sv and Sn_d at 400 eV": -31.7, "Ca_sv_GW and Sn_sv_GW at 900 eV": 8.1}}, {"distance_Å": 1.2, "all_electrons_eV": 75.48, "VASP_eV": {"Ca_pv and Sn at 400 eV": 17.55, "Ca_sv and Sn_d at 400 eV": 55.65, "Ca_sv_GW and Sn_sv_GW at 900 eV": 77.67}, "error_in_%": {"Ca_pv and Sn at 400 eV": -76.7, "Ca_sv and Sn_d at 400 eV": -26.3, "Ca_sv_GW and Sn_sv_GW at 900 eV": 2.9}}, {"distance_Å": 1.3, "all_electrons_eV": 51.66, "VASP_eV": {"Ca_pv and Sn at 400 eV": 13.23, "Ca_sv and Sn_d at 400 eV": 41.17, "Ca_sv_GW and Sn_sv_GW at 900 eV": 51.89}, "error_in_%": {"Ca_pv and Sn at 400 eV": -74.4, "Ca_sv and Sn_d at 400 eV": -20.3, "Ca_sv_GW and Sn_sv_GW at 900 eV": 0.4}}, {"distance_Å": 1.4, "all_electrons_eV": 35.23, "VASP_eV": {"Ca_pv and Sn at 400 eV": 10.82, "Ca_sv and Sn_d at 400 eV": 30.2, "Ca_sv_GW and Sn_sv_GW at 900 eV": 35.11}, "error_in_%": {"Ca_pv and Sn at 400 eV": -69.3, "Ca_sv and Sn_d at 400 eV": -14.3, "Ca_sv_GW and Sn_sv_GW at 900 eV": -0.4}}, {"distance_Å": 1.5, "all_electrons_eV": 24.02, "VASP_eV": {"Ca_pv and Sn at 400 eV": 9.302, "Ca_sv and Sn_d at 400 eV": 21.92, "Ca_sv_GW and Sn_sv_GW at 900 eV": 23.89}, "error_in_%": {"Ca_pv and Sn at 400 eV": -61.3, "Ca_sv and Sn_d at 400 eV": -8.8, "Ca_sv_GW and Sn_sv_GW at 900 eV": -0.6}}, {"distance_Å": 1.6, "all_electrons_eV": 16.39, "VASP_eV": {"Ca_pv and Sn at 400 eV": 8.055, "Ca_sv and Sn_d at 400 eV": 15.67, "Ca_sv_GW and Sn_sv_GW at 900 eV": 16.29}, "error_in_%": {"Ca_pv and Sn at 400 eV": -50.9, "Ca_sv and Sn_d at 400 eV": -4.4, "Ca_sv_GW and Sn_sv_GW at 900 eV": -0.6}}, {"distance_Å": 1.8, "all_electrons_eV": 7.557, "VASP_eV": {"Ca_pv and Sn at 400 eV": 5.509, "Ca_sv and Sn_d at 400 eV": 7.646, "Ca_sv_GW and Sn_sv_GW at 900 eV": 7.513}, "error_in_%": {"Ca_pv and Sn at 400 eV": -27.1, "Ca_sv and Sn_d at 400 eV": 1.2, "Ca_sv_GW and Sn_sv_GW at 900 eV": -0.6}}, {"distance_Å": 2.0, "all_electrons_eV": 3.223, "VASP_eV": {"Ca_pv and Sn at 400 eV": 3.013, "Ca_sv and Sn_d at 400 eV": 3.362, "Ca_sv_GW and Sn_sv_GW at 900 eV": 3.202}, "error_in_%": {"Ca_pv and Sn at 400 eV": -6.5, "Ca_sv and Sn_d at 400 eV": 4.3, "Ca_sv_GW and Sn_sv_GW at 900 eV": -0.6}}, {"distance_Å": 2.2, "all_electrons_eV": 0.908, "VASP_eV": {"Ca_pv and Sn at 400 eV": 1.041, "Ca_sv and Sn_d at 400 eV": 0.995, "Ca_sv_GW and Sn_sv_GW at 900 eV": 0.906}}]}, "run_times": ["a free atom's levels in PySCF, in r²SCAN and then Hartree–Fock, to choose its frozen core, 2 runs (1 atoms): 3 to 9 s each on 16 vCPUs (AMD EPYC).", "all-electron runs of a free atom in PySCF: a search of its configurations in r²SCAN, and then LDA, PBE0, ωB97M-V, Hartree–Fock, MP2 and CCSD(T), 2 runs (1 atoms): 25 to 44 s each on 16 vCPUs (AMD EPYC).", "all-electron runs of the pair at each distance in PySCF: a search of its configurations in r²SCAN, and then LDA, PBE0, ωB97M-V, Hartree–Fock, MP2 and CCSD(T) (2 atoms): 3,255 s on 32 vCPUs (Intel Xeon).", "a search of the pair's configurations, in all-electron Hartree–Fock in PySCF (2 atoms): 2,536 s on 16 vCPUs (AMD EPYC).", "all-electron r²SCAN single points without spin in PySCF, of the pair and its atoms (2 atoms): 110 s on 16 vCPUs (Intel Xeon)."]}